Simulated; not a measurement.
{"formula": "Ag3Au2Zn9", "space_group": "C2/m", "property": "orbital make-up of the electronic states", "method": {"name": "r²SCAN, with Löwdin's projections of the states", "program": "our DFT code", "known_error": "In our tests on 61 crystals, our DFT code and VASP agreed within 0.05 eV on a centre and 1 point on a share nine times in ten, but another choice of orbitals often changes a share by 10 to 60% of itself, and typically moves a centre by 0.1 eV, or by 0.3 for an early metal's d and 0.7 for a metal's p."}, "notes": ["Our DFT code projects the states on free atoms' orbitals, made orthogonal by Löwdin's method, and our own script averages over energy, so counts and shares are approximate.", "A shell's centre is the mean energy of the middle 80% of its filled states, over all its element's atoms, and its marks are the means around their 10% and 90% points. Its count includes its share of the bonds, so a formally empty shell has one too.", "In our tests against measurement (in arXiv:1505.05245 and arXiv:2007.11150), r²SCAN put the d states of Zn and Cd 1.6 to 3.2 eV too high.", "Energies are from the Fermi level, and states are counted down to −12 eV, or −17 for Zn 3d. A shell may have gaps between its marks, so its centre is a mean and needn't be a level. Weight in a distant band can pull a mark far out, and the centre too.", "Densities of states are of both spins, and are converged to about 5%, except beside narrow peaks and in dips. Those at the Fermi level are averaged over about 0.1 eV, so beside a steep edge they take in its tail.", "These states are calculated without spin–orbit coupling, which would split Au 5d."], "caution": "Some of these results are doubtful; see the notes after them.", "values": {"filled_shells": {"Ag 4d": {"electrons_per_atom": 9.9, "centre_eV": -5.26, "lower_mark_eV": -6.7, "upper_mark_eV": -4.2}, "Au 5d": {"electrons_per_atom": 9.8, "centre_eV": -5.2, "lower_mark_eV": -7.2, "upper_mark_eV": -3.8}, "Zn 3d": {"electrons_per_atom": 10.0, "centre_eV": -7.86, "lower_mark_eV": -8.4, "upper_mark_eV": -7.1}}, "states_at_the_fermi_level_per_eV_per_atom": 0.23, "mean_states_per_eV_per_atom_in_ranges_from_the_fermi_level": {"−1.5 to 0 eV": 0.26, "−0.3 to 0 eV": 0.24, "0 to 0.3 eV": 0.23, "0 to 1.5 eV": 0.24}, "shares_at_the_fermi_level_percent": {"Ag 4d": 3, "Au 5d": 3, "Zn 3d": 1, "the rest": 92}, "states_at_the_fermi_level_per_eV_per_atom_of_its_element": {"Ag 4d": 0.036, "Au 5d": 0.054, "Zn 3d": 0.005}}, "structure": {"cell": {"a": 10.48, "b": 9.941, "c": 4.399, "beta": 104.71}, "sites": [["Ag", "2a", 0, 0, 0], ["Ag", "4i", 0.2666, 0, 0.1451], ["Au", "4h", 0, 0.3488, 0.5], ["Zn", "2b", 0, 0.5, 0], ["Zn", "8j", 0.1365, 0.2653, 0.0726], ["Zn", "8j", 0.1437, 0.1257, 0.5696]], "relaxed_in": "r²SCAN", "starting_structure": "a calculated one from the Alexandria database"}, "ground_state": {"method": "r²SCAN", "program": "our DFT code", "energy_above_hull_meV_per_atom": 66, "magnetic_order": "none"}, "notes_on_the_results": {"notes": ["Within 1.5 eV of the Fermi level the density of states, per eV and atom and averaged over about 0.1 eV, is highest (0.29) at −1.45 eV. Within 1.5 eV of the Fermi level it is lowest (0.22) at +0.75 eV.", "The rest of the states lies in shells that aren't named, such as most elements' outer s, or in no orbital, as between the atoms. At the Fermi level it is so large that the named shells are a poor description. Most metals' empty p shells aren't projected on, so their neighbours' counts and shares take in part of that weight."]}, "run_times": {"this_property": ["Our DFT code, r²SCAN single point with density of states (14 atoms, 200 k-points, 1,600-point k-mesh for the density of states): 84 s on 16 vCPUs (Intel Xeon)."]}}